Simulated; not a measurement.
{"formula": "PbPaCl6", "space_group": "P-31c", "property": "refractive index and optical absorption", "method": {"name": "r²SCAN+rVV10 by independent particles, moved to HSE06's gap, without excitons, local fields, phonons or spin–orbit coupling", "program": "dft", "known_error": "We have no test on magnets, and in our tests on 54 other crystals with direct gaps over 1.2 eV, it missed the refractive index measured below the gap by 3% on average."}, "notes": ["Spin–orbit coupling, which is left out, splits a partly filled f shell, and may change the gap and this spectrum markedly.", "The onsets share the error of HSE06's gap. We have no test on such magnets, and in our tests on four magnetic dioxides of actinides HSE06 missed the measured gap by 0.3 eV on average.", "The remaining notes are on the crystal's structure and ground state.", "Few compounds of Pa have been made, so a missing competing phase is likelier than usual.", "A partly filled 5f shell has several states in r²SCAN, and a calculation can end in one that is up to 0.1 eV per atom above the lowest, with another gap and another ranking of the magnetic orders.", "r²SCAN puts the filled 5f levels of protactinium too high and the empty ones too low, so the real gap may be much wider than r²SCAN's, as it was by 1.5 to 2 eV in our tests of three dioxides.", "The ground state's two gaps alone don't show whether spin–orbit coupling has inverted the bands.", "With spin–orbit coupling a gap in r²SCAN+rVV10 is usually too narrow, unless the bands are inverted, so it needn't be nearer the real one than the gap without.", "r²SCAN+rVV10 can choose the wrong magnetic order, or give one to a crystal that really has none."], "caution": "Some of these results are doubtful; see the notes after them.", "structure": {"cell": {"a": 6.653, "c": 12.608}, "sites": [["Pb", "2c", "1/3", "2/3", 0.25], ["Pa", "2b", 0, 0, 0], ["Cl", "12i", 0.0272, 0.339, 0.6209]], "relaxed_in": "r²SCAN+rVV10", "starting_structure": "a calculated one from the Alexandria database"}, "values": {"refractive_index_at_long_wavelengths": 1.83, "electronic_permittivity": 3.36, "refractive_index_at_589_nm": 1.87, "birefringence_at_long_wavelengths": 0.002, "birefringence_at_589_nm": 0.003, "abbe_number": 35, "onset_of_direct_absorption_at_1_per_μm_eV": 4.16, "onset_above_band_gap_eV": 1.0, "onset_of_direct_absorption_at_10_per_μm_eV": 5.92, "direct_absorption_at_589_nm_per_μm": 0, "efficiency_of_an_ideal_solar_cell_0.5_μm_thick_by_direct_absorption_percent": 0.5}, "ground_state": {"method": "r²SCAN+rVV10", "program": "dft", "energy_above_hull_meV_per_atom": 40, "magnetic_order": "ferromagnetic", "kind_of_order_is_decided_in_this_method": false}, "notes_on_the_results": {"notes": ["Every transition is moved up by 1.99 eV, which makes the least direct gap 3.16 eV, as in HSE06. That is also its band gap, to within 0.02 eV.", "The transition across r²SCAN+rVV10's least direct gap, at H, is forbidden or nearly so: its Kane energy 2|p|²/m is under 0.01 eV. No transition at that point up to 3.0 eV higher has a mean Kane energy of 1 eV.", "Direct absorption that is under 1 per μm, but can still matter in a thick piece, begins at the least direct gap of 3.16 eV.", "Some polarisation reaches 1 per μm at 4.11 eV, and each has done so by 4.33 eV. But they don't all reach it at once until 4.58 eV. By axis, it is first reached at 4.11 eV across c and 4.32 eV along c.", "Up to 10 eV, the mean ε₂, smoothed by 0.1 eV, has peaks of 4.3 at 7.1 eV and 6.2 at 8.3 eV.", "Sunlight (AM1.5G) offers 1.2 mA/cm² above the band gap of 3.15 eV, of which a film 500 nm thick on a mirror, with no reflection at its front, absorbs 0.2. With only the radiative loss of a perfect absorber with that gap, a film's efficiency would be 0.5%. That is as uncertain as the absorption near the edge.", "The shift exceeds the gap that it corrects, so the strength of the absorption near the edge is uncertain. Where that absorption is strong, the index is uncertain too, even at long wavelengths. In a magnet one shift for all transitions is crude, and those within an ion's own shell, which colour many such crystals, are missing. With Pb and Pa, spin–orbit coupling could lower the edge by anything from almost nothing to about 1.2 eV, and no value from this spectrum is corrected for that. If p, d or f levels of Pb and Pa form a band edge, spin–orbit coupling mixes them, which can brighten a weak or forbidden transition, though not one that parity forbids, and can shrink the spread between polarisations. r²SCAN+rVV10 misplaces the f levels of Pa, so the transitions from or to them are unreliable.", "The remaining notes are on the crystal's structure and ground state.", "The ground state's moments on protactinium are the spins alone, without the orbital moments that spin–orbit coupling brings. The real moments on protactinium, and their order, may be quite different, or they may vanish.", "The magnetic order is undecided, since the lowest states are too close to rank with confidence.", "The gap depends on the order: in r²SCAN+rVV10 and on the same k-points, another state, with opposed spins and no net moment, has a gap that is 0.09 eV wider."]}, "run_times": {"this_property": ["HSE06 single point with band energies (16 atoms, 32 k-points, bands at 4 k-points, spin-polarised): 8.2 min on 16 vCPUs (Intel Xeon).", "HSE06 single point with band energies (16 atoms, 32 k-points, bands at 4 k-points, spin-polarised): 3.9 min on 32 vCPUs (Intel Xeon).", "PBEsol+U single point, 2 runs (16 atoms, 12 k-points, spin-polarised): 25 to 35 s each on 4 vCPUs (Intel Xeon).", "PBEsol+U search for the lowest filling of the orbitals (16 atoms, 12 k-points, spin-polarised, light settings): 42 s on 4 vCPUs (Intel Xeon).", "r²SCAN+rVV10 single point with independent-particle optics, 2 runs (16 atoms, 108 k-points, spin-polarised): 61 s (1 k-point for the optics, 50 empty bands) and 10 min (109 empty bands, k·p interpolation between the k-points) on 16 vCPUs (Intel Xeon).", "Together these used 7.3 vCPU-hours."]}}